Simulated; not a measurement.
{"property": "adsorption energy", "adsorbate": "CF4", "adsorbate_name": "carbon tetrafluoride", "adsorbate_formula": "CF4", "surface": "bare α-Al₂O₃(0001)", "series": ["Adsorption of the fluoromethanes on bare α-Al₂O₃(0001), changing the number of F", "Adsorption of the fluorocarbons on bare α-Al₂O₃(0001), changing the carbon frame", "Adsorption of CFx on bare α-Al₂O₃(0001), changing the number of F", "Adsorption of compounds of C on bare α-Al₂O₃(0001), changing the ligands", "Adsorption of the compounds MF4 on bare α-Al₂O₃(0001), changing the central atom M", "Adsorption of CF4 on bare oxides, changing the oxide", "Adsorption of CF4 on α-Al₂O₃(0001), changing how the surface is ended"], "definition": "The energy of the slab with one adsorbate, less those of the relaxed clean slab and the free adsorbate, so that a negative one means binding. It has no zero-point, thermal or spin–orbit term.", "method": "Plane-wave PAW DFT, with a dipole correction and Gaussian smearing of 0.01 eV, extrapolated to none. r²SCAN+rVV10 relaxed the slabs at a cutoff of 570 eV with the Γ point. rev-vdW-DF2, RPBE-D3, HSE06-D3 and ωB97M-V are self-consistent single points on those structures, at 510 eV (570 for ωB97M-V). D3 is the dftd3 library's, with zero damping for RPBE and Becke–Johnson damping for HSE06. The free adsorbate is in a box, at Γ. The DFT code's cutoffs are the middle of a smooth edge, and its single points have its search for lower electronic states. The slab's runs have no spin, and that with the adsorbate was tested for a magnetic state.", "slab": "The slab was cut from the bulk crystal, with 4 Al–O₃–Al layers, of which the lowest is held. Its back is bare and relaxed. Its cell has 56 Al and 84 O, and one adsorbate on one side, which is 0.73 per nm².", "search": "The learned potential PET-MAD with D3 and another learned potential proposed poses from 208 starts and 48 further moves. DFT took a few steps in 10 trials, and went on to relax 4. The search was for the whole molecule, and didn't look for its reactions, whose products may lie much lower. Starts were put in contact, so a barrier may lie between the gas and a structure here.", "known_errors": "Against 25 measured energies of small molecules on bare MgO, TiO₂ and ZnO, r²SCAN+rVV10 passed our check. It missed them by 0.12 eV on average (20% of their mean), always binding too strongly, and changes between like cases by 0.08 eV (23%). The other methods' errors in the energies were 9% in rev-vdW-DF2, 17% in RPBE-D3, 24% in HSE06-D3 and 19% in ωB97M-V. None of those adsorbates had F, so this case counts as unchecked. In 76 adsorptions of molecules on silicon and, less often, its oxide and nitride, mostly weak ones, the mean differences from our values corrected to CCSD(T) were 8% (0.05 eV) for r²SCAN+rVV10, 10% for rev-vdW-DF2, 12% for ωB97M-V, 15% for RPBE-D3 and 17% for HSE06-D3. In 70 random cases, two searches that were at least as thorough as this one differed by over 0.05 eV in five (by up to 1.2 eV, or about 50%), and in a sixth only one of them found a minimum with the molecule whole. So a lower structure is missed in a few per cent or more. In 25 cases, 1.3 to 2 times the area moved the energy by 0.02 eV on average (1%), and 0.19 at most. In 27 cases on nine crystalline faces, a slab half as thick again moved it by 0.01 eV on average (1%) and 0.08 at most, but on rutile TiO₂(110) the thickness moved it by up to 0.3 eV (12%).", "adsorption_energy_eV": {"r²SCAN+rVV10": -0.45, "rev-vdW-DF2": -0.31, "RPBE-D3": -0.21, "HSE06-D3": -0.34, "ωB97M-V": -0.42}, "agreement": "The 5 functionals agree on the sign. They span 0.24 eV, or 53% of r²SCAN+rVV10's value.", "in_r²SCAN+rVV10": {"geometry": {"about": "A bond here is a distance within 0.4 Å of the sum of two covalent radii, or 0.3 Å with H.", "binding": "1 of its F is bonded to 1 Al of the surface.", "bonds_to_the_surface": {"adsorbate F (which had bonds to 1 C) to surface Al (which had bonds to 3 O)": {"ang": [2.05], "bond_index_ICOBI": [0.23]}}, "height_of_its_lowest_F_over_the_outermost_Al_and_O_ang": 2.31, "its_most_changed_bonds_free_and_adsorbed_ang": {"C–F": [[1.324, 1.397], [1.324, 1.301], [1.324, 1.302], [1.324, 1.312]]}, "largest_move_in_the_slab_but_for_H_ang": {"Al": 0.17}, "shortest_distance_to_its_periodic_images_ang": 10.45}, "parts_of_the_energy_eV": {"straining_the_slab": 0.07, "straining_the_adsorbate": 0.11, "joining_the_two_in_those_shapes": -0.63}, "rVV10's_term_within_the_whole_eV": -0.19, "bader_charges_e": {"net_on_the_adsorbate's_atoms": -0.02, "at_its_closest_bonds_before_and_after": {"adsorbate F (which had bonds to 1 C)": [-0.67, -0.69], "surface Al (which had bonds to 3 O)": [2.55, 2.58]}}, "dipole_of_the_free_adsorbate_debye": 0.0, "shift_of_the_vacuum_level_on_adsorption_eV": -0.35, "vibrations": {"about": "Harmonic and unscaled. The slab is fixed but for atoms bonded to the adsorbate (unless 6.5 or more times as heavy as their partner), so some modes are partly the slab's. The zero-point change is with all of it fixed. The adsorbed list has only modes with over 12% of their kinetic energy on the adsorbate. Modes against the surface are rough, and those under 100 cm⁻¹ aren't listed.", "free_per_cm": [1242, 1238, 1238, 901, 623, 623, 623, 429, 429], "adsorbed_per_cm": [1321, 1293, 1082, 865, 639, 623, 611, 605, 444, 419, 152], "change_of_zero_point_energy_on_adsorption_eV": 0.02}, "structure": {"about": "In Å, from the slab's nearest atom, with z along the outward normal.", "cell_ang": [[12.576, 0.0, 0.0], [-6.288, 10.891, 0.0], [0.0, 0.0, 24.0]], "adsorbate": ["C -0.22 1.35 2.76", "F -0.02 0.17 2.04", "F -1.39 1.83 2.45", "F -0.18 1.01 4.03", "F 0.74 2.18 2.47"], "nearest_atoms_of_the_slab": ["Al 0.00 0.00 0.00", "O -0.27 1.64 -0.32", "O 1.56 -0.58 -0.31", "O -1.29 -1.06 -0.31", "O 2.29 2.04 -0.30", "O -2.91 0.97 -0.30", "O 0.68 4.07 -0.31", "O -2.19 3.59 -0.31", "Al -1.79 2.07 -1.18", "Al -0.90 4.67 -0.22"]}}, "orbital_levels_from_the_vacuum_eV": {"about": "A thin slab's edges differ from a thick crystal's, and may be those of either face. An empty level within 1.2 eV of the vacuum is left out.", "r²SCAN+rVV10": {"clean_slab_over_the_whole_zone": {"highest_filled": -6.63, "lowest_empty": -1.29}, "free_adsorbate": {"highest_filled": -10.92}, "with_the_adsorbate_on_the_mesh": {"highest_filled": -6.3, "shares_of_those_on_the_adsorbate": [0.0]}}, "HSE06": {"clean_slab_over_the_whole_zone": {"highest_filled": -7.37}, "free_adsorbate": {"highest_filled": -12.25}, "with_the_adsorbate_on_the_mesh": {"highest_filled": -7.03, "shares_of_those_on_the_adsorbate": [0.0]}}}, "runs_below": "They are those on the slab with its adsorbate, and any that ran out of memory. The references' had like inputs, and are left out with their warnings. The first steps were stopped after six on purpose, which the DFT code can call a failure.", "run_times": ["relaxations with a learned potential, and not DFT (145 atoms): 26 s on one shared H100.", "search for poses with the learned potential PET-MAD-S 1.6.0 and D3 (145 atoms): 1,608 s on 16 vCPUs (AMD EPYC).", "r²SCAN+rVV10 first steps from several poses in the DFT code, 3 runs (145 atoms): 218 to 367 s each on 8 vCPUs (AMD EPYC, Intel Xeon).", "r²SCAN+rVV10 relaxation, 3 runs (145 atoms): 37 to 130 s each on 8 vCPUs (AMD EPYC, Intel Xeon).", "r²SCAN+rVV10 forces at displaced structures, for vibrations, in the DFT code (145 atoms): 1,179 s on 8 vCPUs (AMD EPYC).", "r²SCAN+rVV10 single point, 2 runs (145 atoms): 165 to 192 s each on 8 vCPUs (AMD EPYC).", "rev-vdW-DF2 and RPBE single points (145 atoms): 50 s on 8 vCPUs (AMD EPYC).", "HSE06 single point (145 atoms): 20 s on one H200.", "ωB97M-V single point (145 atoms): 17 s on one H200."]}